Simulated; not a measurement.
{"formula": "Tl4CaCdO8", "space_group": "R3m", "property": "Bader charges", "method": {"name": "r²SCAN, with Bader's analysis of the density", "program": "our DFT code", "known_error": "In our tests on over 100 crystals, our DFT code's and VASP's mean charges of an element differed by 0.01 e in the median, and by about 0.3 e at most, in perchlorates, where our DFT code's match a calculation with all the electrons."}, "notes": ["Sites are numbered by element in the order of the structure's list, and are given only where an element's atoms differ by 0.05 e or more.", "A Bader charge is not an oxidation state: in a salt it's usually smaller, and in an alloy it also counts how the atoms share the space.", "Our own script averages the atoms' charges, and gives any maximum of the density on a bond between two like atoms of a non-metal or metalloid to those atoms.", "Electrons between the atoms, as in an electride, count as an atom's unless the density has a maximum there.", "The values leave out spin–orbit coupling."], "caution": "The crystal's structure or ground state is in some doubt; see the notes after the results.", "structure": {"cell": {"a": 6.755, "c": 16.36}, "sites": [["Tl", "3a", 0, 0, 0], ["Tl", "9b", 0.1638, 0.8362, 0.4544], ["Ca", "3a", 0, 0, 0.2421], ["Cd", "3a", 0, 0, 0.618], ["O", "3a", 0, 0, 0.379], ["O", "3a", 0, 0, 0.8643], ["O", "9b", 0.155, 0.845, 0.7078], ["O", "9b", 0.18, 0.82, 0.1969]], "relaxed_in": "r²SCAN", "starting_structure": "a calculated one from the Alexandria database"}, "values": {"mean_charges_e": {"Tl": 1.56, "Ca": 1.59, "Cd": 1.3, "O": -1.14}, "charges_of_unlike_sites_e": {"Tl1": 1.47, "Tl2": 1.58, "O1": -1.18, "O2": -1.08, "O3": -1.09, "O4": -1.2}, "mean_basin_volumes_Å3": {"Tl": 17.2, "Ca": 13.9, "Cd": 14.3, "O": 14.8}}, "ground_state": {"method": "r²SCAN", "program": "our DFT code", "energy_above_hull_meV_per_atom": 33, "magnetic_order": "none"}, "notes_on_the_results": {"notes": ["The remaining notes are on the crystal's structure and ground state.", "The ground state's bands, in r²SCAN, touch or overlap only slightly, and that functional can close a real gap.", "Spin–orbit coupling takes the ground state's density of states at the Fermi level from 0.05 to 0.00 per eV per atom."]}, "run_times": {"this_property": ["Our DFT code, r²SCAN single point with Bader charges (14 atoms, 432 k-points): 55 s on 4 vCPUs (Intel Xeon)."]}}